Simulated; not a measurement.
{"formula": "K3NpO4(OH)2·2H2O", "space_group": "P2_1/c", "property": "lattice thermal conductivity", "of": {"temperature_K": 600}, "method": {"name": "the phonons' Boltzmann equation with three-phonon, four-phonon and isotope scattering, and wave-like tunnelling between branches, on forces from r²SCAN", "program": "The DFT code, phono3py 4.13 and FourPhonon 1.3, with our own scripts for the force constants", "known_error": "In our tests near 300 K, some in PBEsol, crystals that were too anharmonic for this method or had imaginary modes came out at 0.3 to 4 times the measured value."}, "notes": ["The crystal is taken as perfectly ordered, and any mixing of its elements on one kind of site, as in a solid solution, would usually lower the conductivity, and greatly if their masses differ widely.", "An element's sites are numbered in the order in which the structure lists them.", "Np is taken as one isotope, and the defects that radioactive decay leaves in a real crystal, which lower its conductivity, are left out.", "Wavevectors q are in the reciprocal axes of the conventional cell.", "The vibrations are calculated without spin–orbit coupling, which can shift them with such heavy atoms.", "We haven't tested the vibrations of any compound of Np, Pu, Am or Cm against measurement.", "The remaining notes are on the crystal's structure and ground state.", "Where empty 5f levels set the gap, that in r²SCAN can be far narrower than a hybrid functional's, and we haven't tested it against measurement.", "With spin–orbit coupling a gap in r²SCAN is usually too narrow, so it needn't be nearer the real one than the gap without."], "caution": "Some of these results are doubtful; see the notes after them.", "structure": {"cell": {"a": 7.8, "b": 8.35, "c": 7.712, "beta": 119.4}, "sites": [["K", "2a", 0, 0, 0], ["K", "4e", 0.4133, 0.1943, 0.4595], ["Np", "2c", 0, 0, 0.5], ["O", "4e", 0.1347, 0.1954, 0.5793], ["O", "4e", 0.1714, 0.5657, 0.903], ["O", "4e", 0.224, 0.6048, 0.3206], ["O", "4e", 0.4467, 0.5025, 0.6879], ["H", "4e", 0.1916, 0.7155, 0.3328], ["H", "4e", 0.3634, 0.5406, 0.5479], ["H", "4e", 0.4306, 0.5378, 0.3032]], "relaxed_in": "r²SCAN", "starting_structure": "a calculated one from the Materials Project"}, "values": {"conductivity_W_per_m_K": null}, "ground_state": {"method": "r²SCAN", "program": "dft", "energy_above_hull_meV_per_atom": 0, "magnetic_order": "none"}, "notes_on_the_results": {"notes": ["The conductivity isn't settled, since the calculation gives its phonons a mean width of 26.5% of their frequencies, counting none as over 100%, which is too wide for the method, whose limit is 8%. That width may be the method's error, since the crystal has stiff bonds, with phonons up to 3552 cm⁻¹, and where such bonds swing, as in a molecular ion, this method can overstate four-phonon scattering. Without four-phonon scattering, whose calculated rates are unsure once they are so high, the mean width would be 7.9%. The fitted force constants give no imaginary phonon.", "The solution itself came to 1.20 W/(m K), as a mean over directions. That and the figures below may be far off, and count as no values. In our tests, crystals that were too anharmonic mostly came out at 0.4 to 0.9 times their measured conductivities, but CuI at 4 times. The force constants were fitted to the forces in 70 randomly displaced supercells, with Born charges found by perturbation theory with r²SCAN.", "By direction, the solution came to 1.30 W/(m K) along a, 1.11 along b and 1.11 along c, and its principal values are 1.11, 1.11 and 1.37. The lowest lies along b.", "The heat capacity is 2.67 MJ/(m³ K). In displacements as large as classical thermal motion's, the cubic forces are 27% of the harmonic ones. The strongest bonds set that figure, which says little of a loosely held atom. Over all the modes, most of which carry little heat, the phonons' widths are on average 26.5% of their frequencies, and would be 7.9% without four-phonon scattering. Four-phonon collisions make 35% of the scattering of those that carry the heat.", "Half of the heat is carried by phonons below 39 cm⁻¹, and nine tenths below 161, in a spectrum that reaches 3552 and whose widest gap runs from 1734 to 2997. Half is carried by free paths of over 3.3 nm, in modes that hold 0.62% of the heat capacity. Half is carried by phonons that are faster than 1.8 km/s, and half by those that live longer than 1.6 ps. These medians follow whichever modes still carry the heat, so more scattering can raise them.", "By frequency, in steps of 50 cm⁻¹ from zero, the shares of the heat are 69, 16, 4, 3, 2, 1 and 1%, with 5% above 350. By branch, counted from the lowest at each wavevector, the first 6 carry 23, 25, 22, 4, 6 and 2%, and the other 102 together 19%.", "These are the 8 modes with the largest shares of the heat on this mesh of 125 wavevectors, each with its number of equivalent wavevectors, its frequency, speed and lifetime, and their joint share: branch 3 at q = (0, 1/5, 0), ×2, 31 cm⁻¹, 3.6 km/s, 3.5 ps, 5.3%; branch 3 at q = (1/5, 0, 0), ×2, 36 cm⁻¹, 3.3 km/s, 2.1 ps, 3.2%; branch 2 at q = (1/5, 1/5, −1/5), ×4, 30 cm⁻¹, 2.2 km/s, 2.7 ps, 3.0%; branch 3 at q = (1/5, 0, −1/5), ×2, 39 cm⁻¹, 3.5 km/s, 1.7 ps, 2.8%; branch 2 at q = (0, 1/5, 0), ×2, 17 cm⁻¹, 2.1 km/s, 5.7 ps, 2.8%; branch 3 at q = (0, 0, 1/5), ×2, 40 cm⁻¹, 3.5 km/s, 1.5 ps, 2.5%; branch 3 at q = (0, 1/5, 1/5), ×4, 46 cm⁻¹, 2.8 km/s, 1.4 ps, 2.5%; branch 1 at q = (0, 1/5, 1/5), ×4, 26 cm⁻¹, 1.9 km/s, 3.0 ps, 2.4%. The modes nearest Γ also stand for the longer waves that the mesh misses, so their shares, and those of the lowest frequencies, depend on the mesh. The four-phonon rates are sampled at random, so the lifetime and share of a mode that is scattered mostly that way can be far off.", "It would be 13% higher without four-phonon scattering, the same with one isotope of each element, and the same by relaxation times. Tunnelling between modes gives 82% of it, or 0.98 W/(m K), which is left out of the shares of the heat above. Our own correction for the longest sound waves, which phono3py's mesh samples poorly, gives 3% of the conductivity. In grains of 100 nm, whose walls scatter every phonon, it is 1.19 W/(m K), or 99% as much. That includes 0.98 W/(m K) of tunnelling, which was calculated again with the walls' scattering added to the modes' widths. Of the heat in those grains, tunnelling aside, half is carried below 40 cm⁻¹ and nine tenths below 172, and the lowest three branches carry 68%. With tunnelling, the conductivity within such a grain is 1.29 W/(m K) along a, 1.09 along b and 1.10 along c. Tunnelling isn't calculated again for the mean values without four-phonon scattering and with one isotope of each element, but is held at 0.98 W/(m K).", "By the fitted force constants, the lowest optical mode at Γ is 49 cm⁻¹, with 55% of its kinetic energy on Np, 29% on O and 15% on K; and the lowest mode of the waves that double the cell, at q = (1/2, 0, 0), is 32 cm⁻¹, with 61% of its kinetic energy on Np, 25% on O and 14% on K (12% on K1). Under 40 cm⁻¹ the fit can be off by tens of cm⁻¹, and can hide a weak instability. A mode can be low because its atoms are heavy, so these shares needn't show which atom is held most loosely.", "At 600 K its phonons are strongly damped. Heat then also shifts their frequencies, which is left out, and can change the value by a third or more. The widths and the four-phonon share may be too high, and the conductivity too low, since the crystal has stiff bonds, with phonons up to 3552 cm⁻¹, and where such bonds swing, as in a molecular ion, this method can overstate four-phonon scattering. Hydrogen's zero-point motion is large, and its effect on the force constants is left out. In our test, r²SCAN gave LiH 1.5 times its measured conductivity, and NaH 3 times a pressed pellet's.", "A separate calculation of its harmonic spectrum, by frozen waves, found no imaginary mode at its own wavevectors."]}, "run_times": {"this_property": ["Drawing of randomly displaced supercells: 5 s on 4 vCPUs (AMD EPYC).", "r²SCAN single point, 74 runs: from 41 s (108 atoms, 6 k-points) to 5.3 min (180 atoms, 9 k-points) on 16 vCPUs (AMD EPYC), summing to 2.5 h.", "r²SCAN DFPT permittivity and Born charges with their ground state (36 atoms, 32 k-points, 32-point k-mesh for the field's response in a reduced basis): 4.2 min on 16 vCPUs (AMD EPYC).", "phono3py and FourPhonon, phonon Boltzmann transport with three-phonon scattering and randomly sampled four-phonon processes, after a fit of force constants to given forces (36 atoms, 125 three-phonon q-points): 12 min on 16 vCPUs (AMD EPYC).", "Together these used 45 vCPU-hours."]}}